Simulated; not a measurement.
{"formula": "CuInS2", "space_group": "P-4m2", "property": "point defect", "of": {"defect": "S vacancy"}, "method": {"name": "r²SCAN supercell at one k-point, searched from several starting structures in PBEsol, corrected for its size, and set against HSE06's band edges, with the energies of the states that are stable or nearly so from a larger supercell of 96 atoms", "program": "VASP 6.6.1, with our DFT code for the band edges and the permittivity, and pydefect 0.10.1 for the correction", "known_error": "Seven anion vacancies' levels were 0.6 eV from measured ones on average; formation energies were 0.5 eV off for Schottky and Frenkel pairs, nearly all in halides, and a like calculation of neutral oxygen vacancies was 0.8 eV off; those tests had no larger supercell."}, "notes": ["The remaining notes are on the crystal's structure and ground state.", "r²SCAN puts Cu's and Ag's filled d levels too high, so such a compound's gap is typically 0.6 to 1.1 eV too narrow, and can close."], "caution": "Some of these results are doubtful; see the notes after them.", "values": {"host_band_gap_eV": 1.12, "stable_charges": [0], "transition_levels": [], "formation_energy_with_fermi_level_at_valence_band_top_eV": {"0": 0.97, "-1": 2.48}, "formation_energy_with_fermi_level_in_mid_gap_eV": 0.97, "growth_for_these_energies": {"favours_the_defect": "most", "chemical_potentials_from_elements_at_0_K_eV": {"S": -1.15}, "in_equilibrium_with": ["elemental Cu", "solid InS from the Materials Project"]}, "opposite_growth": {"chemical_potentials_from_elements_at_0_K_eV": {"S": -0.07}, "in_equilibrium_with": ["solid Cu₂InS₃ from Alexandria", "solid CuIn₅S₈ from the Materials Project"], "adds_to_formation_energy_eV": 1.08}}, "structure": {"cell": {"a": 3.932, "c": 5.49}, "sites": [["Cu", "1a", 0, 0, 0], ["In", "1c", 0.5, 0.5, 0.5], ["S", "2g", 0, 0.5, 0.2222]], "relaxed_in": "r²SCAN", "starting_structure": "a calculated one from the Open Quantum Materials Database"}, "ground_state": {"method": "r²SCAN", "program": "our DFT code", "energy_above_hull_meV_per_atom": 0, "magnetic_order": "none"}, "notes_on_the_results": {"notes": ["Charges from +2 to −2 were calculated, in a supercell of 48 atoms whose images lie 10.4 Å apart. There, at one mean-value k-point, away from Γ, VASP relaxed twelve defect structures with PBEsol, and then, with r²SCAN, the best at each charge that the defect held. A relaxation stops, often at its first step in the second functional, once it is predicted to gain under 4 meV more in the first or 8 meV in the second, and that gain is counted. One that runs out of steps may have up to 50 meV left. The size correction (after Kumagai and Oba) uses a static permittivity of 11.7 to 12.3 by axis. Across a direct gap of only 0.32 eV that permittivity may be too large, and so the correction too small.", "Aligned by the mean electrostatic potential, HSE06's valence-band top lies 0.68 eV below r²SCAN's, and its conduction-band bottom 0.10 eV above r²SCAN's, whose gap is 0.34 eV with the supercell's settings. Unless it is said below, a deep level stays put while those edges move, so its depth changes by that edge's shift.", "With r²SCAN, VASP also relaxed the states that are stable or nearly so in a larger supercell, of 96 atoms whose images lie 13.5 Å apart, and corrected them likewise. That changed their energies by +0.01 eV at 0. The results include those changes, while the structures and any other state's energy are the first cell's. Counting from the valence-band top, the first cell alone gave no level in the gap.", "The defect is neutral at every Fermi level, with no level in the gap. No negative state was found to be stable in the gap (though the crossing (0/−1) lies only 0.39 eV inside the conduction band).", "At a charge of 0, its 2 nearest Cu (at first 2.31 Å away) move about 0.55 Å outwards, and its 2 nearest In (at first 2.49 Å away) move about 0.45 Å inwards.", "With the Fermi level at the valence-band top, the formation energy is 4.26 eV at a charge of −2. By these runs that charge is never stable, and in a larger cell the defect may not keep it.", "Another form of this crystal is 1 meV per atom lower, so this one may be unstable to a distortion that this supercell can't hold."]}, "run_times": {"this_property": ["Our DFT code, r²SCAN single point (4 atoms, 96 k-points): 11 s on 4 vCPUs (AMD EPYC 7R43).", "Our DFT code, HSE06 single point with band energies (4 atoms, 245 k-points, bands at 4 k-points): 37 s on 16 vCPUs (AMD EPYC).", "Our DFT code, r²SCAN single point with band energies (4 atoms, 216 k-points, bands at 4 k-points): 7 s on 4 vCPUs (AMD EPYC).", "Our DFT code, r²SCAN DFPT Γ-point phonons, permittivity and Born charges with their ground state (4 atoms, 490 k-points, 5,415-point k-mesh for the density and further k-points of its own for the field's response): 2.0 min on 4 vCPUs (Intel Xeon Platinum 8488C).", "pydefect, finite-size charge corrections, 11 runs: 2 to 3 s each on 4 vCPUs (Intel Xeon), summing to 27 s.", "Its runs, timed or not, include those on the perfect crystal, and any on an element, but not those behind its hull of competing phases."]}}